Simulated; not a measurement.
{"formula": "Cs2Np2(PO4)F7", "space_group": "P2_1/c", "property": "Bader charges", "method": {"name": "r²SCAN+U (U = 1 eV on Np), with Bader's analysis of the density", "program": "our DFT code", "known_error": "In our tests on over 100 crystals, our DFT code's and VASP's mean charges of an element differed by 0.01 e in the median, and by about 0.3 e at most, in perchlorates, where our DFT code's match a calculation with all the electrons."}, "notes": ["A Bader charge is not an oxidation state: in a salt it's usually smaller, and in an alloy it also counts how the atoms share the space.", "Our own script averages the atoms' charges, and gives any maximum of the density on a bond between two like atoms of a non-metal or metalloid to those atoms.", "The values leave out spin–orbit coupling.", "The remaining notes are on the crystal's structure and ground state.", "The ground state's moments on neptunium are the spins alone, without the orbital moments that spin–orbit coupling brings. The real moments on neptunium, and their order, may be quite different, or they may vanish.", "r²SCAN+U can choose the wrong magnetic order, or give one to a crystal that really has none."], "caution": "The crystal's structure or ground state is in some doubt; see the notes after the results.", "values": {"mean_charges_e": {"Cs": 0.93, "Np": 2.83, "P": 3.88, "O": -1.51, "F": -0.76}, "mean_basin_volumes_Å3": {"Cs": 34.7, "Np": 15.2, "P": 2.8, "O": 15.8, "F": 13.8}}, "structure": {"cell": {"a": 8.894, "b": 16.352, "c": 7.825, "beta": 112.15}, "sites": [["Cs", "4e", 0.0283, 0.1687, 0.4102], ["Cs", "4e", 0.3528, 0.0066, 0.7385], ["Np", "4e", 0.1463, 0.5797, 0.6714], ["Np", "4e", 0.456, 0.7402, 0.9911], ["P", "4e", 0.2734, 0.1267, 0.1218], ["O", "4e", 0.0953, 0.1464, 1.002], ["O", "4e", 0.2933, 0.0346, 0.1659], ["O", "4e", 0.3262, 0.1728, 0.3075], ["O", "4e", 0.3808, 0.1511, 0.015], ["F", "4e", 0.0493, 0.5263, 0.3749], ["F", "4e", 0.0988, 0.5496, 0.9146], ["F", "4e", 0.1729, 0.7049, 0.8159], ["F", "4e", 0.2849, 0.6491, 0.5209], ["F", "4e", 0.3467, 0.6944, 0.1993], ["F", "4e", 0.3943, 0.6005, 0.9111], ["F", "4e", 0.4303, 0.1952, 0.7018]], "relaxed_in": "r²SCAN+U (U = 1 eV on Np)", "starting_structure": "a calculated one from the Materials Project"}, "ground_state": {"method": "r²SCAN+U", "program": "our DFT code", "energy_above_hull_meV_per_atom": 0, "magnetic_order": "ferromagnetic", "kind_of_order_is_decided_in_this_method": false}, "notes_on_the_results": {"notes": ["The remaining notes are on the crystal's structure and ground state.", "The magnetic order is undecided, since the lowest states are too close to rank with confidence.", "The gap depends on the order: in r²SCAN+U and on the same k-points, another state, with opposed spins and no net moment, has a gap that is 0.14 eV wider."]}, "run_times": {"this_property": ["Our DFT code, r²SCAN+U single point with Bader charges (64 atoms, 40 k-points, spin-polarised): 7.8 min on 16 vCPUs (AMD EPYC)."]}}